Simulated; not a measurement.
{"formula": "CaMnOS", "space_group": "Pnma", "property": "orbital make-up of the electronic states", "method": {"name": "r²SCAN, with Löwdin's projections of the states", "program": "our DFT code", "known_error": "In our tests on 61 crystals, our DFT code and VASP agreed within 0.05 eV on a centre and 1 point on a share nine times in ten, but another choice of orbitals often changes a share by 10 to 60% of itself, and typically moves a centre by 0.1 eV, or by 0.3 for an early metal's d and 0.7 for a metal's p."}, "notes": ["Our DFT code projects the states on free atoms' orbitals, made orthogonal by Löwdin's method, and our own script averages over energy, so counts and shares are approximate.", "A shell's centre is the mean energy of the middle 80% of its filled states, over all its element's atoms, and its marks are the means around their 10% and 90% points. Its count includes its share of the bonds, so a formally empty shell has one too.", "What a shell has below the lowest energy that is counted, as in the 2s bands of N, O and F, is left out, so its count can be short.", "Energies are from the valence-band top, and states are counted down to −12 eV. A shell may have gaps between its marks, so its centre is a mean and needn't be a level. Weight in a distant band can pull a mark far out, and the centre too.", "The shares of the highest filled and the lowest empty state are means over any states that are degenerate with them. Those within 0.3 eV can differ, since a flatter band nearby can outweigh that state.", "The rest of the states lies in shells that aren't named, such as most elements' outer s, or in no orbital, as between the atoms. At the lowest empty state it is so large that the named shells are a poor description. Most metals' empty p shells aren't projected on, so their neighbours' counts and shares take in part of that weight.", "The empty d shell of Ca is projected on for the shares, and not for the counts.", "The d shell of Ca is wide enough to take in part of the neighbours' states, so its weight in the filled states can be too high.", "The remaining notes are on the crystal's structure and ground state.", "r²SCAN can choose the wrong magnetic order, or give one to a crystal that really has none."], "caution": "The crystal's structure or ground state is in some doubt; see the notes after the results.", "values": {"filled_shells": {"Mn 3d": {"electrons_per_atom": 5.3, "centre_eV": -1.96, "lower_mark_eV": -4.2, "upper_mark_eV": -0.3}, "O 2p": {"electrons_per_atom": 5.3, "centre_eV": -3.54, "lower_mark_eV": -4.7, "upper_mark_eV": -1.0}, "S 3p": {"electrons_per_atom": 5.3, "centre_eV": -2.75, "lower_mark_eV": -4.2, "upper_mark_eV": -0.8}}, "shares_within_0.3_eV_of_the_valence_band_top_percent": {"Mn 3d": 54, "O 2p": 20, "S 3p": 19, "Ca 3d": 2, "the rest": 4}, "shares_within_0.3_eV_of_the_conduction_band_bottom_percent": {"Mn 3d": 52, "Ca 3d": 28, "S 3p": 2, "O 2p": 2, "the rest": 16}, "shares_of_the_highest_filled_state_percent": {"Mn 3d": 55, "O 2p": 23, "S 3p": 17, "Ca 3d": 2, "the rest": 3}, "shares_of_the_lowest_empty_state_percent": {"Mn 3d": 9, "Ca 3d": 8, "O 2p": 4, "S 3p": 1, "the rest": 78}}, "structure": {"cell": {"a": 5.754, "b": 3.765, "c": 13.37}, "sites": [["Ca", "4c", 0.2503, 0.25, 0.0856], ["Mn", "4c", 0.3421, 0.25, 0.8091], ["O", "4c", 0.1879, 0.25, 0.679], ["S", "4c", 0.257, 0.25, 0.4174]], "relaxed_in": "r²SCAN", "starting_structure": "a calculated one from the Open Quantum Materials Database"}, "ground_state": {"method": "r²SCAN", "program": "our DFT code", "energy_above_hull_meV_per_atom": 0, "magnetic_order": "antiferromagnetic"}, "notes_on_the_results": {"notes": ["The remaining notes are on the crystal's structure and ground state.", "Without a U, the gap in r²SCAN of a compound with moments on an open d shell can be several times too narrow."]}, "run_times": {"this_property": ["Our DFT code, r²SCAN single point with density of states, 2 runs (32 atoms, 60 k-points, 400-point k-mesh for the density of states, spin-polarised): 2.2 to 3.9 min each on 16 vCPUs.", "Of these, the runs added for the analysis of the shells (methods run: r²SCAN) used 62 vCPU-minutes.", "Of these, the runs added for the analysis of the band edges (methods run: r²SCAN) used 36 vCPU-minutes.", "A calculation may also rest on runs that weren't added for it."]}}